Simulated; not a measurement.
{"property": "capture of carriers at a defect's level", "host": "polar orthorhombic HfO₂", "formula": "HfO2", "space_group": "Pca2_1", "defect": "La on a site of Hf", "symbol": "La_Hf", "level": "(+1/0)", "series": ["Capture at the levels of La_Hf in polar orthorhombic HfO₂", "Capture at the (+1/0) level of La_Hf in polar orthorhombic HfO₂, alone and with a neighbouring defect", "Capture at the (+1/0) level of defects on a site of Hf in polar orthorhombic HfO₂", "Capture at the (+1/0) level of La on a cation's site, in several hosts"], "method": "Every value is calculated by DFT, and not measured, in our plane-wave PAW DFT code. Each is under its method's name: the screened hybrid HSE06; DD-r²SCAN, which is r²SCAN with a share of 1/ε∞ = 0.212 of unscreened exact exchange; the middle-range hybrid HISS; or plain r²SCAN, whose gap is too narrow. The cell has 144 sites, on r²SCAN's lattice, with one mean-value k-point and smooth cutoffs centred on 510 eV (HSE06 and HISS) and 540 eV (DD-r²SCAN and r²SCAN). Each charge's start came from a search of many sites, shapes and spins in r²SCAN and HSE06, on an earlier build. HSE06 relaxed those starts. To find two states that a downhill path joins, one charge's structure is then given the other charge and relaxed. Each method relaxed both states at those spins, and followed each along the line through the minima, with closed shells kept unpolarised. Lower electronic states were searched for at both minima's structures, and not at the other points. The points take a looser SCF tolerance than the default, which moved a test's energy by under 0.2 meV. Where the carrier leaves its orbital on the defect, the difference of the two curves is extended as a straight line. Levels have Kumagai and Oba's correction (Phys. Rev. B 89, 195205), and count from that method's own band edges. The ions beyond the cell are added, as a second vibration that a point charge displaces, to the relaxation energies, Huang–Rhys factors, light, barriers and cross-sections. Cross-sections follow Alkauskas, Yan and Van de Walle (Phys. Rev. B 90, 075202), on each method's anharmonic curves. All take HSE06's electron–phonon coupling with the bands within 26 meV of the edge, uncorrected for the cell's charge, and a point charge's Sommerfeld factor at HSE06's harmonic mean mass. That analysis is by our own code. There is no spin–orbit coupling, dispersion term, vibrational entropy or narrowing of the gap by vibrations.", "lab_check": {"result": "This kind missed most of the marks that were set before it was compared with measurements. Only its levels passed. The figures are HSE06's, mostly for Si, Ge and GaN, and no gate oxide or silicon nitride was checked.", "levels": "Passed in HSE06 and DD-r²SCAN, and missed in the other two. 55 of 57 were found, and missed by 0.13 eV on average (10% of the gap), and by up to 0.67. DD-r²SCAN's missed by 0.13, HISS's by 0.18 and r²SCAN's by 0.28. Differences within a host missed by 0.14 eV, which is 90% of their mean size, though those over 0.2 eV had the right sign in 93% of pairs. The only three in oxides (Ga₂O₃ and ZnO) were all about 0.4 eV too shallow (34 to 71% of their depth). HSE06's gaps of GaN and AlN are 8% too narrow, and the other hybrids' 5 to 16% too wide. Oxides' gaps may be further off.", "relaxation_energies": "Missed. 20 were too large by 0.17 eV on average (53% of the measured mean), as an offset and not a factor, and the other hybrids' were larger still. In GaN about 0.07 eV of that comes from how the measured ones are defined. Changes within a host were good to 28%, and those over 0.1 eV had the right sign in 96% of pairs. Ten phonon energies were 37% too low, largely as they leave out the ions beyond the cell.", "light": "Missed. All 16 energies were too low, by 0.45 eV on average (17%; DD-r²SCAN's missed by 12% and HISS's by 11%) and by up to 1.3 in ZnO, though changes over 0.2 eV within a host all had the right sign. Ten widths in GaN were within 11% on average, but their order was unreliable.", "cross_sections": "Missed badly. 30 of 44 got a value. The 16 that release under three times their relaxation energy were off by a median factor of 10, and by up to 10⁵. The other 14 were off by a median factor of about 6,000, and by up to 10¹⁰ or more, nearly all too low, as were all 7 at attractive centres.", "barriers": "Missed. The cross-sections' own had a value for only 11, which missed by 0.02 eV on average, or as much as their size. Of the 16 classical barriers on the curves, 8 were under 0.1 eV, and the rest were 0.12 to 2.3 eV. So a high barrier or a small cross-section here doesn't show that the real capture is slow."}, "known_error": "A random sample, of 69 levels of 25 defects, was repeated in HSE06 in a cell about twice as large, at one k-point. In gaps over 2 eV the levels moved by 0.3% of the gap on average, the relaxation energies by 1.5% of their mean and the barriers by 5% of theirs. In narrower gaps those were 1.3%, 7% and 27%, the last mostly in a few cases. Cross-sections typically moved under twofold, but at worst by over 10⁵ (in Ge). By the later, fuller set of those repeats, about one in nine distances between the minima, and one in seven Huang–Rhys factors, moved by 10% or more. Searching 26 crossings in all coordinates changed their barriers by about 20% of their mean, and lowered 5 by over 0.1 eV. In a small cell, VASP's HSE06 repeated 172 sums of the two relaxation energies to 0.3% of their mean in the wider gaps, and to 0.5% in the narrower. In one more it ended in another electronic state, and was 55% higher. A barrier that rests on an extended curve is rough. Searching 61 defects again, with three times the random moves, found a lower state at 7 of their 183 stable charges (4%).", "definitions": "Q is the mass-weighted distance along the straight line from the higher charge's minimum (x = 0) to the lower's (x = 1). A charge's relaxation energy is its energy at the other's structure above its own minimum. Its phonon energy is from the cell's curvature along Q about that minimum, and its Huang–Rhys factor counts the phonons in its relaxation. A barrier on the curves is the least classical energy at which the two states meet, with the carrier at its band's edge. Tunnelling or a crossing off the line can make a real activation energy far lower, and a repulsive centre's field adds to it. Marcus's is (released − λ)²/4λ, for the mean relaxation energy λ, where the two are within twofold. A capture is inverted if it releases more than the final charge's relaxation energy. Light's energies are vertical ones, between the level and that band's edge. They're given where they lie in the gap and both charges keep the carrier on the defect, and don't show that it glows. A width is at half height, for a Gaussian. It takes one vibration along the line for all those in the cell, and so is narrower than they would give wherever soft and stiff ones both take part. A cross-section is for direct capture by many phonons alone, into one final structure, and is the coefficient over √(3kT/m), with the density-of-states mass. It leaves out capture through excited or hydrogen-like states, other vibrations, Auger capture and light, so a real one can be far larger. The carrier is taken to be in its band, though many oxides trap holes by themselves. A host's atom between the sites, with an empty site beside it, has sometimes just swung aside by about 1 Å, with its bonds whole. A small v is a vacancy.", "notes_with_values_in_HSE06_unless_they_name_another_method": ["Some of these results are doubtful; see the notes after them."], "band_gap_eV": {"HSE06": 6.09, "DD-r²SCAN": 6.88, "HISS": 6.97, "r²SCAN": 4.94}, "level_above_valence_band_eV": {"HSE06": 0.62, "DD-r²SCAN": 1.03, "HISS": 1.07, "r²SCAN": 0.03}, "distance_between_the_minima_u½Å": {"HSE06": 3.15, "DD-r²SCAN": 3.19, "HISS": 3.23, "r²SCAN": 2.67}, "longest_move_of_an_atom_Å": {"HSE06": 0.21, "DD-r²SCAN": 0.21, "HISS": 0.22, "r²SCAN": 0.18}, "part_of_each_relaxation_energy_from_ions_beyond_the_cell_eV": 0.29, "states": [{"charge": 1, "net_spin_μB": 2, "structure_in_HSE06": "One La lies on a 7-fold site of Hf, with 8 O at 2.28 to 3.03 Å.", "relaxation_is_a_rough_one_from_an_extended_curve_in": "HSE06, DD-r²SCAN and r²SCAN", "relaxation_energy_eV": {"HSE06": 1.05, "DD-r²SCAN": 1.17, "HISS": 1.27, "r²SCAN": 0.64}, "phonon_energy_meV": {"HSE06": 28, "DD-r²SCAN": 29, "HISS": 31, "r²SCAN": 23}, "Huang_Rhys_factor": {"HSE06": 30.0, "DD-r²SCAN": 33.0, "HISS": 35.0, "r²SCAN": 19.0}}, {"charge": 0, "net_spin_μB": 1, "structure_in_HSE06": "One La lies on a 7-fold site of Hf, with 8 O at 2.21 to 3.04 Å.", "relaxation_energy_eV": {"HSE06": 1.39, "DD-r²SCAN": 1.57, "HISS": 1.69, "r²SCAN": 0.85}, "phonon_energy_meV": {"HSE06": 31, "DD-r²SCAN": 32, "HISS": 33, "r²SCAN": 30}, "Huang_Rhys_factor": {"HSE06": 39.0, "DD-r²SCAN": 44.0, "HISS": 46.0, "r²SCAN": 22.0}}], "electron_capture": {"reaction": "La_Hf(+1) + e⁻ → La_Hf(0)", "centre": "attractive", "energy_released_eV": {"HSE06": 5.47, "DD-r²SCAN": 5.85, "HISS": 5.89, "r²SCAN": 4.91}, "barrier_rests_on_an_extended_curve_in": "HSE06, DD-r²SCAN, HISS and r²SCAN", "barrier_on_the_curves_eV": {"HSE06": "over 2.5", "DD-r²SCAN": "over 2.5", "HISS": "over 2.5", "r²SCAN": "over 2.5"}, "Marcus's_barrier_eV": {"HSE06": "over 2.5", "DD-r²SCAN": "over 2.5", "HISS": "over 2.5", "r²SCAN": "over 2.5"}, "emitted_light_eV": {"HSE06": 4.08, "DD-r²SCAN": 4.27, "HISS": 4.21, "r²SCAN": 4.07}, "its_width_at_0_K_eV": {"DD-r²SCAN": 0.61, "HISS": 0.66, "r²SCAN": 0.42}, "no_cross_section": "No usable electron–phonon coupling was obtained."}, "hole_capture": {"reaction": "La_Hf(0) + h⁺ → La_Hf(+1)", "centre": "neutral", "energy_released_eV": {"HSE06": 0.62, "DD-r²SCAN": 1.03, "HISS": 1.07, "r²SCAN": 0.03}, "barrier_rests_on_an_extended_curve_in": "HSE06, DD-r²SCAN and r²SCAN", "barrier_on_the_curves_eV": {"HSE06": 0.06, "DD-r²SCAN": 0.0, "HISS": 0.01}, "Marcus's_barrier_eV": {"HSE06": 0.07, "DD-r²SCAN": 0.02, "HISS": 0.03, "r²SCAN": 0.17}, "absorbed_light_that_frees_the_carrier_eV": {"HSE06": 2.01, "DD-r²SCAN": 2.6, "HISS": 2.76, "r²SCAN": 0.87}, "no_cross_section": "No usable electron–phonon coupling was obtained."}, "agreement_between_methods": {"the_level_lies": {"in the gap's lower half": "HSE06, DD-r²SCAN, HISS and r²SCAN"}, "the_lower_barrier_on_the_curves_is": {"the hole's": "HSE06, DD-r²SCAN, HISS and r²SCAN"}, "the_electron's_capture_is": {"inverted": "HSE06, DD-r²SCAN, HISS and r²SCAN"}, "the_hole's_capture_is": {"not inverted": "HSE06, DD-r²SCAN, HISS and r²SCAN"}, "range_of_λ_among_the_hybrids_as_percent_of_its_mean": 19}, "atoms_in_HSE06": {"orbital_that_takes_the_carrier": "By Löwdin's projections at x = 0.5 and one k-point, which can make like atoms differ, it has 42% on O2 (mostly p), 28% on O8 (mostly p) and 6% on La1 (mostly p), and 10% on the half of the atoms that is furthest from the defect.", "bonds_and_near_distances_that_change_most_Å_from_+1_to_0": ["O2–O8 2.08 → 2.40", "O8–Hf3 2.200 → 2.073", "O2–La1 2.306 → 2.206", "O10–Hf2 2.140 → 2.228", "Hf2–O2 2.099 → 2.016", "Hf1–O11 2.043 → 2.117", "O2–Hf1 2.112 → 2.051"], "columns": "atom | place at x = 0, in Å from the defect's middle | move to x = 1, in Å | moments at x = 0 and 1, in μB | Bader charges likewise", "nearest_atoms": ["La1 | 0.00 0.00 0.00 | 0.00 -0.03 0.01 | 0.07 0.02 | 2.20 2.19", "O1 | -1.43 -1.19 1.33 | -0.01 -0.02 0.02 | 0.01 0.01 | -1.37 -1.38", "O2 | -0.82 2.02 -0.75 | -0.03 -0.19 -0.06 | 0.50 0.00 | -1.04 -1.37", "O3 | 0.67 0.95 2.04 | 0.01 -0.01 0.02 | 0.00 0.00 | -1.36 -1.37", "O4 | 1.24 -1.54 -1.34 | 0.01 -0.02 -0.01 | 0.00 0.00 | -1.39 -1.40", "O5 | 1.34 -1.50 1.32 | 0.03 -0.04 0.03 | 0.02 0.00 | -1.37 -1.38", "O6 | -1.61 -1.19 -1.35 | -0.02 -0.03 0.00 | 0.00 0.00 | -1.38 -1.38", "O7 | 2.15 0.96 -0.79 | 0.01 -0.01 0.00 | 0.34 0.39 | -1.16 -1.13", "Hf1 | -2.68 2.60 0.06 | 0.12 0.03 -0.10 | 0.00 0.00 | 2.78 2.78", "Hf2 | -0.23 2.63 -2.67 | -0.06 -0.01 0.09 | 0.00 0.00 | 2.76 2.76", "O8 | -1.49 3.93 -1.25 | -0.02 0.15 -0.05 | 0.36 0.00 | -1.16 -1.39", "O9 | 4.38 1.54 -0.73 | -0.01 0.00 0.00 | 0.55 0.51 | -1.03 -1.06", "O10 | 1.30 3.55 -3.84 | 0.00 0.01 0.02 | 0.00 0.00 | -1.40 -1.40", "O11 | -3.98 3.58 1.30 | 0.03 -0.02 -0.03 | 0.00 0.00 | -1.39 -1.40", "Hf3 | -2.94 4.94 -2.56 | 0.02 0.00 0.00 | 0.02 0.00 | 2.78 2.78", "O12 | -3.41 5.87 -0.71 | -0.03 0.04 0.00 | 0.01 0.00 | -1.38 -1.38"]}, "curves_in_HSE06": {"columns": "x | Q in u½Å | the cell's energy in eV above its own minimum, of La_Hf(+1) | of La_Hf(0). Brackets mark a point that the curve leaves out, as one charge's electrons are changing their state there or before it, and a dash one that wasn't obtained.", "points": ["-1.46 | -4.62 | 2.617 | (3.715)", "-1.11 | -3.49 | 1.420 | (2.519)", "-0.75 | -2.37 | 0.621 | (1.723)", "-0.40 | -1.25 | 0.163 | (1.268)", "0.00 | 0.00 | 0.000 | (1.099)", "0.25 | 0.79 | 0.057 | 0.675", "0.50 | 1.58 | 0.213 | 0.297", "0.75 | 2.36 | 0.438 | 0.074", "1.00 | 3.15 | (0.662) | 0.000", "1.34 | 4.24 | (0.831) | 0.137", "1.72 | 5.43 | – | 0.597", "2.11 | 6.65 | – | 1.399", "2.51 | 7.92 | – | 2.599"]}, "host_crystal": {"primitive_cell_Å": ["0.0000 5.0301 0.0000", "0.0000 0.0000 5.0588", "5.2461 0.0000 0.0000"], "supercell_matrix": [[-2, 1, -1], [1, -2, -1], [-1, -2, 1]], "nearest_image_Å": 12.4, "means_over_directions_in_r²SCAN": {"optical_permittivity": 4.71, "static_permittivity": 21.6, "mean_longitudinal_optical_phonon_meV": 81}, "masses_of_one_band_and_valley_in_HSE06": {"electron": {"density_of_states": 1.9, "harmonic_mean": 1.8}, "hole": {"density_of_states": 3.5, "harmonic_mean": 1.9}}}, "notes_on_the_results": {"notes_with_values_in_HSE06_unless_they_name_another_method": ["The search for starts, in HSE06 or r²SCAN, met a state well under its own lowest La_Hf(+1), at this charge or another, in which the host had rearranged further or another defect had formed. That state wasn't taken as a start.", "This La_Hf(0) lies 0.03 eV above the lowest that was found at that charge. The level between the two charges' lowest states is at 0.60 eV from the valence band's edge.", "The search for starts, in HSE06 or r²SCAN, met a state a little under its own lowest La_Hf(0), at this charge or another, in which the host had rearranged further or another defect had formed. That state wasn't taken as a start.", "In HSE06 the carrier changes its orbital on the defect between the minima. The curves keep to one orbital, so barriers beyond that change are less sure.", "With no defect, this host traps two holes in HSE06 as an O–O bond, and this level is little deeper than that, if at all. "]}, "run_times": ["HSE06 relaxation and search for lower electronic states in our DFT code, 3 runs (144 atoms): 31 to 49 s each on one H100.", "HSE06 in our DFT code: both charges' relaxations, the points of both curves, and the searches for lower electronic states (144 atoms): 297 s on one H100.", "HSE06 relaxation of the perfect supercell, and band edges in the primitive cell, in our DFT code (144 atoms): 20 s on one H200.", "HSE06 electron–phonon couplings with the band edges in our DFT code (144 atoms): 251 s on one H100.", "DD-r²SCAN in our DFT code: both charges' relaxations, the points of both curves, and the searches for lower electronic states (144 atoms): 366 s on one H100.", "DD-r²SCAN relaxation of the perfect supercell, and band edges in the primitive cell, in our DFT code (144 atoms): 23 s on one H200.", "HISS in our DFT code: both charges' relaxations, the points of both curves, and the searches for lower electronic states (144 atoms): 353 s on one H100.", "HISS relaxation of the perfect supercell, and band edges in the primitive cell, in our DFT code (144 atoms): 46 s on one H200.", "r²SCAN in our DFT code: both charges' relaxations, the points of both curves, and the searches for lower electronic states (144 atoms): 1,509 s on 32 vCPUs (AMD EPYC 9755).", "r²SCAN relaxation of the perfect supercell, and band edges in the primitive cell, in our DFT code (144 atoms): 34 s on 32 vCPUs (AMD EPYC)."]}